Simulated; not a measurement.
{"formula": "Er(SO4)(OH)", "space_group": "P2_1/c", "property": "orbital make-up of the electronic states", "method": {"name": "r²SCAN, with Löwdin's projections of the states", "program": "our DFT code", "known_error": "In our tests on 61 crystals, our DFT code and VASP agreed within 0.05 eV on a centre and 1 point on a share nine times in ten, but another choice of orbitals often changes a share by 10 to 60% of itself, and typically moves a centre by 0.1 eV, or by 0.3 for an early metal's d and 0.7 for a metal's p."}, "notes": ["Our DFT code projects the states on free atoms' orbitals, made orthogonal by Löwdin's method, and our own script averages over energy, so counts and shares are approximate.", "A shell's centre is the mean energy of the middle 80% of its filled states, over all its element's atoms, and its marks are the means around their 10% and 90% points. Its count includes its share of the bonds, so a formally empty shell has one too.", "What a shell has below the lowest energy that is counted, as in the 2s bands of N, O and F, is left out, so its count can be short.", "Energies are from the valence-band top, and states are counted down to −12 eV. A shell may have gaps between its marks, so its centre is a mean and needn't be a level. Weight in a distant band can pull a mark far out, and the centre too.", "The shares of the highest filled and the lowest empty state are means over any states that are degenerate with them. Those within 0.3 eV can differ, since a flatter band nearby can outweigh that state.", "The rest of the states lies in shells that aren't named, such as most elements' outer s, or in no orbital, as between the atoms. At the lowest empty state it is so large that the named shells are a poor description. Most metals' empty p shells aren't projected on, so their neighbours' counts and shares take in part of that weight.", "The d shell of Er is wide enough to take in part of the neighbours' states, so its weight in the filled states can be too high.", "The remaining notes are on the crystal's structure and ground state.", "Er is calculated as trivalent, with its 4f electrons held in the core, so their moment and levels are left out. Its PAW file is pslibrary's, regenerated with an added f projector that was set by agreement with VASP.", "The gap in r²SCAN is usually too narrow, but the 4f levels that are left out, above all Pr's and Tb's, can really lie inside a wide gap, and make the real one narrower still."], "structure": {"cell": {"a": 7.894, "b": 10.875, "c": 10.858, "beta": 132.34}, "sites": [["Er", "4e", 0.2131, 0.0623, 0.3724], ["Er", "4e", 0.2779, 0.5738, 0.5901], ["H", "4e", 0.0428, 0.119, 0.879], ["H", "4e", 0.4484, 0.5868, 0.142], ["S", "4e", 0.1344, 0.1694, 0.6354], ["S", "4e", 0.411, 0.6919, 0.367], ["O", "4e", 0.0306, 0.544, 0.6303], ["O", "4e", 0.0494, 0.5935, 0.9014], ["O", "4e", 0.0991, 0.2006, 0.1592], ["O", "4e", 0.1237, 0.1703, 0.4949], ["O", "4e", 0.2323, 0.6274, 0.3528], ["O", "4e", 0.3171, 0.741, 0.2046], ["O", "4e", 0.3569, 0.1226, 0.7846], ["O", "4e", 0.4045, 0.1051, 0.0733], ["O", "4e", 0.4855, 0.0114, 0.3576], ["O", "4e", 0.4985, 0.7055, 0.9843]], "relaxed_in": "r²SCAN", "starting_structure": "a measured one from the Crystallography Open Database"}, "values": {"filled_shells": {"Er 5d": {"electrons_per_atom": 1.2, "centre_eV": -3.73, "lower_mark_eV": -7.6, "upper_mark_eV": -1.1}, "H 1s": {"electrons_per_atom": 0.3, "centre_eV": -5.18, "lower_mark_eV": -6.5, "upper_mark_eV": -3.7}, "S 3p": {"electrons_per_atom": 1.2, "centre_eV": -6.25, "lower_mark_eV": -6.8, "upper_mark_eV": -3.7}, "O 2p": {"electrons_per_atom": 4.9, "centre_eV": -2.77, "lower_mark_eV": -6.6, "upper_mark_eV": -0.4}}, "shares_within_0.3_eV_of_the_valence_band_top_percent": {"O 2p": 98, "Er 5d": 1, "the rest": 1}, "shares_within_0.3_eV_of_the_conduction_band_bottom_percent": {"Er 5d": 74, "O 2p": 6, "S 3p": 5, "H 1s": 3, "the rest": 13}, "shares_of_the_highest_filled_state_percent": {"O 2p": 98, "Er 5d": 1, "the rest": 1}, "shares_of_the_lowest_empty_state_percent": {"Er 5d": 40, "H 1s": 6, "O 2p": 4, "S 3p": 2, "the rest": 48}}, "ground_state": {"method": "r²SCAN", "program": "our DFT code", "energy_above_hull_meV_per_atom": 0, "magnetic_order_without_4f_moments": "none"}, "run_times": {"this_property": ["Our DFT code, r²SCAN single point with density of states (64 atoms, 36 k-points, 245-point k-mesh for the density of states): 2.9 min on 16 vCPUs (AMD EPYC)."]}}